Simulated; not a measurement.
{"formula": "CaGa2Sb2", "space_group": "R-3m", "property": "relaxed structure and formation energy", "method": {"name": "r²SCAN+rVV10", "program": "dft"}, "notes": ["A learned potential took the relaxation's first steps, and DFT finished it. No distortion of lower symmetry was looked for, except any that an order of spins or orbitals brings, so the crystal may be unstable against one.", "The values with spin–orbit coupling rest on a further run, with no atom moved. All the others leave it out.", "The hull is built from a list of measured and predicted phases of these elements, in the same method. Most of those were relaxed by a learned potential and then loosely by DFT, which in a few left the potential's cell as it was.", "The states at the Fermi level are averaged over about 0.1 eV.", "The formation energy is relative to fcc Ca, α-Ga and rhombohedral Sb."], "structure": {"cell": {"a": 4.283, "c": 25.966}, "sites": [["Ca", "3a", 0, 0, 0], ["Ga", "6c", 0, 0, 0.4533], ["Sb", "6c", 0, 0, 0.2545]], "relaxed_in": "r²SCAN+rVV10", "before_relaxation": {"source": "a calculated one, made by putting other elements into a structure from the Materials Project or the Crystallography Open Database and relaxing it with the learned potential PET-OMat", "space_group": "R-3m", "cell": {"a": 4.353, "c": 26.405}, "sites": [["Ca", "3a", 0, 0, 0], ["Ga", "6c", 0, 0, 0.453], ["Sb", "6c", 0, 0, 0.2552]]}}, "values": {"formation_energy_eV_per_atom": -0.543, "energy_above_hull_meV_per_atom": 14, "cohesive_energy_eV_per_atom": 3.32, "band_gap_eV": 0.0, "states_at_fermi_level_per_eV_per_atom": 0.04, "unenhanced_sommerfeld_coefficient_mJ_per_K2_per_mol_of_atoms": 0.09, "density_g_per_cm3": 5.11, "volume_Å3_per_atom": 27.51, "magnetic_order": "none", "formation_energy_with_spin_orbit_eV_per_atom": -0.543, "band_gap_with_spin_orbit_eV": 0.0, "states_at_fermi_level_with_spin_orbit_per_eV_per_atom": 0.04, "dimensions_of_bonding": 3, "is_polar": false, "nearest_neighbours_Å": {"Ga–Ga": 2.43, "Ga–Sb": 2.69, "Ca–Sb": 3.21}, "neighbours": {"Ca": "6 Sb at 3.21 Å [octahedron, angles 84 to 96°]", "Ga": "1 Ga at 2.43 Å and 3 Sb at 2.69 Å", "Sb": "3 Ga at 2.69 Å and 3 Ca at 3.21 Å"}, "shortest_distances_of_other_pairs_Å": {"Ca–Ga": 3.98}, "lowest_mixture_of_other_formulas": [{"formula": "CaGaSb", "space_group": "Cmcm", "share_of_atoms": 0.6, "formation_energy_eV_per_atom": -0.79, "structure_is_from": "Alexandria"}, {"formula": "GaSb", "space_group": "F-43m", "share_of_atoms": 0.4, "formation_energy_eV_per_atom": -0.206, "structure_is_from": "the Materials Project"}], "energy_above_that_mixture_meV_per_atom": 14}, "notes_on_the_results": {"notes": ["Another structure of this formula, one built by analogy with a form of CaGa₂P₂, in space group P6_3/mmc, is level with the crystal, and has nearly the same volume.", "The relaxed crystal is itself among the listed phases, one built by analogy with a form of CaGa₂As₂.", "No moments survive from a start with parallel spins.", "It has no gap, as the valence and conduction bands overlap, by at least 0.50 eV.", "With spin–orbit coupling it has no gap, as the valence and conduction bands overlap by at least 0.54 eV. Without it there is none, as they overlap by at least 0.50 eV. The two overlaps come from different k-points, so a change in them needn't all be the coupling's."], "on_the_method": {"known_error": "On compounds with a large volume per atom in our tests, it missed measured formation enthalpies by 0.06 eV per atom and volumes by 1.7% on average. Its competing phases and elements may have used any of our builds. Put on one zero, their energies agreed within 0.13 meV per atom in nine of ten, but about one magnetic run in fifty ended in another state."}}, "run_times": {"relaxation_and_ground_state": ["The learned potential PET-MAD, first guess at the structure, which DFT may not use (5 atoms): 10 s on 4 vCPUs (AMD EPYC).", "r²SCAN+rVV10 single point, 4 runs (5 atoms): from 6 s (81 k-points, spin-polarised) to 11 s (722 k-points) on 4 vCPUs (AMD EPYC), summing to 33 s.", "r²SCAN+rVV10 relaxation, 2 runs (5 atoms): 11 s (196 k-points, 5 steps) and 16 s (338 k-points, 4 steps) on 4 vCPUs (AMD EPYC).", "r²SCAN+rVV10 single point with band energies, 2 runs (5 atoms, 392 k-points): 11 s (bands at 180 k-points) and 12 s (bands at 540 k-points) on 16 vCPUs (AMD EPYC).", "r²SCAN+rVV10 single point with band energies (5 atoms, 392 k-points, bands at 9 k-points): 7 s on 4 vCPUs (AMD EPYC).", "r²SCAN+rVV10 single point with density of states (5 atoms, 196 k-points, 1,568-point k-mesh for the density of states): 9 s on 4 vCPUs (AMD EPYC).", "r²SCAN+rVV10+SOC single point with density of states (5 atoms, 196 k-points, 1,568-point k-mesh for the density of states): 13 s on 16 vCPUs (AMD EPYC).", "r²SCAN+rVV10+SOC single point with band energies (5 atoms, 196 k-points, bands at 9 k-points): 6 s on 16 vCPUs (AMD EPYC).", "Together these used 17 vCPU-minutes."]}}